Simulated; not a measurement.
{"formula": "TlCdBr2Cl", "space_group": "P4/mmm", "property": "spin–orbit splittings at the band edges", "method": {"name": "r²SCAN with spin–orbit coupling", "program": "dft", "known_error": "In our tests on 11 semiconductors with no atom heavier than tellurium, r²SCAN's split-off energies were typically 5% under the measured ones (in Carrier and Wei, arXiv:cond-mat/0403409), while its gaps are usually too narrow, and its spin splittings have had only one test against measurement (Sakano et al., arXiv:1205.3005)."}, "notes": ["The bands, and so the gap, were made self-consistent with spin–orbit coupling, with no atom moved.", "The crystal has an inversion, which with time reversal keeps every level twofold, so no band's spins are split.", "The remaining notes are on the crystal's structure and ground state.", "Without spin–orbit coupling, the gap in r²SCAN+rVV10 of a halide of Tl or Pb is typically about 10% too narrow."], "structure": {"cell": {"a": 5.442, "c": 5.101}, "sites": [["Tl", "1a", 0, 0, 0], ["Cd", "1d", 0.5, 0.5, 0.5], ["Br", "2e", 0, 0.5, 0.5], ["Cl", "1c", 0.5, 0.5, 0]], "relaxed_in": "r²SCAN+rVV10", "starting_structure": "a calculated one from the Alexandria database"}, "values": {"r²SCAN_gap_without_the_coupling_eV": 1.84, "r²SCAN_gap_with_the_coupling_eV": 1.8, "valence_top_at": "A", "conduction_bottom_at": "Γ", "valence_spin_splitting_meV": 0, "valence_spin_splitting_coefficient_α_eV_Å": 0, "conduction_spin_splitting_meV": 0, "conduction_spin_splitting_coefficient_α_eV_Å": 0}, "ground_state": {"method": "r²SCAN+rVV10", "program": "dft", "energy_above_hull_meV_per_atom": 80, "magnetic_order": "none"}, "notes_on_the_results": {"notes": ["Without the coupling, neither edge is a threefold level that lies clear of the other bands, so no split-off energy is given."]}, "run_times": {"this_property": ["r²SCAN single point, 2 runs (5 atoms): 5 s (54 k-points) and 7 s (250 k-points) on 4 vCPUs (Intel Xeon).", "r²SCAN single point with band energies, 2 runs (5 atoms, 54 k-points): 6 s (bands at 12 k-points) and 10 s (bands at 61 k-points) on 4 vCPUs (Intel Xeon).", "r²SCAN+SOC single point with band energies (5 atoms, 54 k-points, with a search for the band edges over many further k-points): 5 s on 16 vCPUs (Intel Xeon).", "Together these used 3.2 vCPU-minutes."]}}